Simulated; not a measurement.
{"formula": "Ac2Sn2O7", "space_group": "Fd-3m", "property": "band gap under pressure", "method": {"name": "r²SCAN, from cells of slightly less and more volume with the shape and atoms relaxed, at 0 K", "program": "dft", "known_error": "In our tests of r²SCAN on nine mostly stiff crystals without moments, the gap's dE/d ln V was on average 1.0 eV from the measured one and its dE/dP 7 meV per GPa, though a soft crystal's error per GPa can be many times that."}, "notes": ["The slopes leave out spin–orbit coupling, which can change them.", "The remaining notes are on the crystal's structure and ground state.", "The gap in r²SCAN is typically 20 to 30% too narrow, by our tests.", "With spin–orbit coupling a gap in r²SCAN is usually too narrow, so it needn't be nearer the real one than the gap without."], "structure": {"origin_choice": 2, "cell": {"a": 10.928}, "sites": [["Ac", "16c", 0, 0, 0], ["Sn", "16d", 0.5, 0.5, 0.5], ["O", "8a", 0.125, 0.125, 0.125], ["O", "48f", 0.4239, 0.125, 0.125]], "relaxed_in": "r²SCAN", "starting_structure": "a calculated one from the Alexandria database"}, "values": {"gap_slope_with_pressure_meV_per_GPa": 55.2, "gap_slope_with_log_volume_eV": -9.01, "least_direct_gap_slope_with_log_volume_eV": -9.01, "hydrostatic_bulk_modulus_GPa": 163}, "ground_state": {"method": "r²SCAN", "program": "dft", "energy_above_hull_meV_per_atom": 0, "band_gap_eV": 3.06, "band_gap_with_spin_orbit_eV": 2.92, "magnetic_order": "none"}, "notes_on_the_results": {"notes": ["With 2% less and more volume (steps of 0.02 in ln V), and the shape and atoms relaxed, the pressure changes by +3.41 and −3.12 GPa, which is a bulk modulus of 163 GPa.", "The r²SCAN gap changes by +182 meV when squeezed and by −179 meV when stretched, so dE/d ln V is −9.01 eV and dE/dP is 55.2 meV per GPa.", "The gap stays direct, so the least direct gap has nearly the same slope."]}, "run_times": {"this_property": ["r²SCAN relaxation in a fixed cell, 3 runs (22 atoms, 5×5×5 k-mesh): from 12 s (1 step) to 34 s (3 steps) on 16 vCPUs (Intel Xeon), summing to 71 s.", "r²SCAN single point with band energies, 3 runs (22 atoms, 3×3×3 k-mesh, bands at 8 k-points): 22 to 25 s each on 4 vCPUs (Intel Xeon), summing to 72 s.", "Together these used 24 vCPU-minutes."]}}